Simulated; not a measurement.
{"conductor": "Al (fcc)", "boundary": "Σ65 (740)[001] symmetric tilt boundary", "disorientation_deg": 30.5, "series": ["The resistance of grain boundaries in Al (fcc): symmetric tilt about [001]", "The resistance of the Σ65 (740)[001] symmetric tilt boundary in cubic conductors"], "method": "Landauer transmission at zero bias between two semi-infinite perfect crystals, from plane-wave PAW DFT in our DFT code, in r²SCAN, PBEsol and LAK (the meta-GGA of Lebeda, Aschebrock and Kümmel), all on one structure. The junction's potential comes from a slab of 200 atoms, with about 15 Å or more of each crystal, k-points that span 38 Å or more, a Gaussian smearing of 0.1 eV and no search for lower electronic states. Each crystal's potential comes from a bulk run of its own. The plane waves fade out smoothly around 300 eV in r²SCAN, 300 eV in PBEsol and 570 eV in LAK. The conductance per area, G, is averaged over the electrons' energies at 300 K, with the atoms at rest, and is summed over 491 inequivalent k-points in r²SCAN, which the program refined. With G₁ and G₂ the perfect crystals' ballistic conductances, the specific resistance is 1/G − (1/G₁ + 1/G₂)/2, a formula that takes the arriving electrons' directions to be randomised. 1 fΩ m² is 10⁻¹⁵ Ω m². In r²SCAN, PBEsol and LAK we left out the program's second self-consistent run, at 300 K and on refined k-points.", "structure_found_by": "The clean boundary is flat, ordered and at 0 K. 1,244 trials on interatomic potentials, ranked by the learned potential PET-MAD, proposed its forms. r²SCAN relaxed the best in a periodic bicrystal, whose boundaries are about 14 Å apart, and this is the lowest that ended soundly, or the simplest that ties with it. It was then set between two perfect crystals at r²SCAN's lattice, which were held at the offset of that bicrystal's grains, and r²SCAN relaxed the 20 Å between them again, in a slab with about 7 Å or more of each.", "tests": "On 15 ordered grain boundaries in 11 conductors, 25 Å of each crystal in the slab changed the resistance by at most 0.5%. Relaxing a region about 10 Å thicker around each of those boundaries changed its resistance by at most 2%. As a second code, SIESTA with TBtrans repeated 200 of our smaller ordered boundaries in PBEsol, on the same structures and by the same formula. Of those, 95 had a guest, and 183 were drawn at random. It gave no result on 2 more. Our DFT code's whole resistance differed from SIESTA's by a median 1.3%, and by at most 20%.", "lab_check": "This method missed its lab check. As a share of what measured polycrystals show for each boundary crossed, which is itself uncertain by up to twofold, the median resistance of clean coincidence boundaries was about 90% in Al, 20% in Cu and 20% in Ni. Against less certain measurements it was about 50% in Au and 80% in Mo. Aluminium's coherent twin resisted 9 times as much as in its one measurement, in each of two programs. Earlier studies by this method missed too, as real boundaries in bulk metals resisted more than the calculated ones.", "results": {"r²SCAN": {"specific_resistance_fOhm_m2": 0.403, "conductance_per_fOhm_m2": 0.8944, "perfect_crystal's_ballistic_conductance_per_fOhm_m2": 1.4, "percent_of_channels_reflected": 36.0, "program's_estimate_of_the_k_sum's_error_in_the_conductance_percent": 0.7}, "PBEsol": {"specific_resistance_fOhm_m2": 0.363, "conductance_per_fOhm_m2": 0.965, "perfect_crystal's_ballistic_conductance_per_fOhm_m2": 1.48, "percent_of_channels_reflected": 35.0, "program's_estimate_of_the_k_sum's_error_in_the_conductance_percent": 0.8}, "LAK": {"specific_resistance_fOhm_m2": 0.413, "conductance_per_fOhm_m2": 0.8745, "perfect_crystal's_ballistic_conductance_per_fOhm_m2": 1.37, "percent_of_channels_reflected": 36.1, "program's_estimate_of_the_k_sum's_error_in_the_conductance_percent": 0.7}}, "range_across_methods_as_percent_of_their_mean": 12.8, "resistivity_that_one_such_boundary_across_a_line_every_10_nm_would_add_uOhm_cm": {"r²SCAN": 4.03, "PBEsol": 3.63, "LAK": 4.13}, "copper_calculated_likewise": {"boundary": "Σ65 (740)[001] symmetric tilt boundary", "specific_resistance_fOhm_m2": {"r²SCAN": 0.134, "PBEsol": 0.132, "LAK": 0.137}, "this_boundary's_over_that": {"r²SCAN": 3.0, "PBEsol": 2.8, "LAK": 3.0}}, "the_boundary": {"about": "In r²SCAN, for the clean boundary in the periodic bicrystal. A bond joins atoms within 3.41 Å. An atom is disturbed if its neighbours lie, as a root mean square, over a tenth of the shortest bond from their places in either grain.", "lattice_constants_A": [3.995, 3.995, 3.995], "energy_J_m2": 0.665, "excess_volume_A3_per_A2": 0.47, "repeat's_area_A2": 64.3, "the_boundary's_plane_is": "no mirror or glide plane", "disturbed_atoms_per_nm2": 28.0, "net_bonds_missing_per_nm2": 14.0, "shortest_distances_A": {"bicrystal": {"Al–Al": 2.53}, "bulk": {"Al–Al": 2.82}}}, "its_electrons": {"method": "r²SCAN", "percent_reflected_at_0.15_eV_below_the_Fermi_level_at_it_and_0.15_eV_above": [35, 36, 35]}, "structure": {"repeat_in_the_plane_A": [[3.9947, 0.0, 0.0], [-1.9973, 16.103, 0.0]], "lower_crystal": {"fills_the_heights_below_A": 3.859, "vectors_A": [[-3.9947, 0.0, 0.0], [1.9973, -16.103, 0.0], [1.9973, -4.4593, 0.2477]], "atoms_A": [["Al", -0.999, 15.366, 6.956]]}, "atoms_between_A": [["Al", 2.996, 4.463, 3.995], ["Al", 0.999, 0.002, 4.236], ["Al", 0.999, 11.633, 4.486], ["Al", 2.996, 7.171, 4.745], ["Al", 0.999, 2.725, 4.988], ["Al", 0.999, 14.361, 5.21], ["Al", -0.999, 9.883, 5.477], ["Al", 0.999, 5.433, 5.753], ["Al", 2.996, 0.988, 5.969], ["Al", -0.999, 12.605, 6.197], ["Al", 0.999, 8.135, 6.481], ["Al", 2.996, 3.693, 6.735], ["Al", -0.999, 15.35, 6.924], ["Al", 0.999, 10.859, 7.203], ["Al", 2.996, 6.398, 7.499], ["Al", 0.999, 1.963, 7.726], ["Al", 0.999, 13.59, 7.898], ["Al", -0.999, 9.123, 8.194], ["Al", 0.999, 4.671, 8.509], ["Al", 2.996, 0.235, 8.677], ["Al", -0.999, 11.841, 8.913], ["Al", 0.999, 7.384, 9.232], ["Al", 2.996, 2.956, 9.462], ["Al", -0.999, 14.612, 9.577], ["Al", 0.999, 10.115, 9.953], ["Al", 2.996, 5.635, 10.282], ["Al", 0.999, 1.205, 10.466], ["Al", 0.999, 12.846, 10.586], ["Al", -0.999, 8.399, 10.909], ["Al", 0.999, 3.929, 11.341], ["Al", 0.999, 15.592, 11.425], ["Al", -0.999, 11.106, 11.678], ["Al", 0.999, 6.578, 12.006], ["Al", 2.996, 2.158, 12.112], ["Al", -0.999, 13.866, 12.142], ["Al", 0.999, 9.481, 12.775], ["Al", 0.999, 12.179, 13.34], ["Al", 0.999, 0.28, 13.395], ["Al", 2.996, 4.714, 13.406], ["Al", 2.996, 7.707, 13.465], ["Al", -0.999, 13.562, 14.653], ["Al", 2.996, 1.963, 14.675], ["Al", -0.999, 10.608, 14.72], ["Al", 0.999, 6.392, 14.812], ["Al", 0.999, 15.353, 15.306], ["Al", 0.999, 3.725, 15.432], ["Al", -0.999, 8.135, 15.992], ["Al", 0.999, 12.502, 16.116], ["Al", 0.999, 0.96, 16.295], ["Al", 2.996, 5.382, 16.519], ["Al", 0.999, 9.868, 16.761], ["Al", -0.999, 14.34, 17.165], ["Al", 2.996, 2.71, 17.314], ["Al", 0.999, 7.127, 17.586], ["Al", -0.999, 11.573, 17.804], ["Al", 2.996, -0.031, 18.065], ["Al", 0.999, 4.415, 18.279], ["Al", -0.999, 8.885, 18.613], ["Al", 0.999, 13.328, 18.842], ["Al", 0.999, 1.7, 19.041], ["Al", 2.996, 6.136, 19.304], ["Al", 0.999, 10.606, 19.558], ["Al", -0.999, 15.085, 19.831], ["Al", 2.996, 3.428, 20.046], ["Al", 0.999, 7.88, 20.31], ["Al", -0.999, 12.342, 20.551], ["Al", 2.996, 0.712, 20.798], ["Al", 0.999, 5.162, 21.036], ["Al", -0.999, 9.627, 21.306], ["Al", 0.999, 14.089, 21.546], ["Al", 0.999, 2.452, 21.779], ["Al", 2.996, 6.906, 22.036], ["Al", 0.999, 11.373, 22.284], ["Al", -0.999, 15.837, 22.533], ["Al", 2.996, 4.19, 22.779], ["Al", 0.999, 8.649, 23.03], ["Al", -0.999, 13.111, 23.269], ["Al", 2.996, 1.478, 23.522]], "upper_crystal": {"fills_the_heights_above_A": 23.656, "vectors_A": [[3.9947, 0.0, 0.0], [-1.9973, 16.103, 0.0], [-1.9973, 4.4593, 0.2477]], "atoms_A": [["Al", 2.996, 0.737, 20.807]]}}, "run_times": ["r²SCAN relaxation between two leads, in our DFT code (134 atoms): 40 s on 32 vCPUs (AMD EPYC).", "r²SCAN transmission in our DFT code (200 atoms): 118 s on one H100.", "PBEsol transmission in our DFT code (200 atoms): 101 s on one H100.", "LAK transmission in our DFT code (200 atoms): 194 s on one H100."]}